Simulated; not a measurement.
{"fragment": "CH3CH2NHCH3", "formula": "C3H9N", "face": "CoSi₂(110)", "about": "Part of a network of reactions for the thermal atomic layer deposition of CoSi2 on itself. The slab was cut from the crystal at rev-vdW-DF2's lattice (a = 5.349 Å), and is 7.6 Å thick, with its lowest 60% of atoms held and Co and Si outermost. In rev-vdW-DF2 its surface energy is 16% above that of the lowest face that was tried, (111), at chemical potentials midway between those of the film's equilibria with its two neighbouring solids. In rev-vdW-DF2's tests of this slab with Cl, CO and an adatom, a finer k-mesh than the energies' moved an energy of adsorption by up to 0.03 eV (1.8%), a wider cell (where the site was the same) by 0.02 eV (1.3%), and more held layers by 0.03 eV (1.8%), where the percentages are of those energies' mean size.", "method": "Plane-wave PAW DFT. rev-vdW-DF2 made the structures and vibrations, from starts that learned potentials proposed, and r²SCAN+rVV10, optB88-vdW and RPBE are single points on those structures. optB88-vdW is close kin to rev-vdW-DF2, so their agreement shows little, and RPBE has no dispersion, so it binds large fragments too weakly. A star marks what is adsorbed. Each fragment is alone in its cell on a clean face, where a film that grows is crowded and rough. Energies are electronic, with no zero-point energy unless they say so. The slab is Co30Si60, with its lowest 54 atoms held, in a cell of 1.21 nm² by 25 Å, with a dipole correction. Its k-mesh is 2×2 shifted for structures and 3×3 shifted for energies, which are extrapolated from a Gaussian smearing of 0.2 eV. Each energy had a search for lower electronic states. rev-vdW-DF2's also tested for a magnet, and the other methods have spin only where it found one. Free molecules and solids were relaxed in rev-vdW-DF2 too, in cells and meshes of their own, and each method has one cutoff for them and the slab. Atoms count as bonded within 1.22 times the sum of their covalent radii plus 0.1 Å, and hollows of different stacking aren't told apart. Wavenumbers are with the slab held still, so by the reduced mass the stretch of a bond to one of its atoms is too low, by up to about half where that atom is much the lighter.", "search": "The learned potential PET-MAD relaxed 112 starts, which were made by docking it at random sites. It then tried 64 changes to the lowest. Another learned potential relaxed 144 more starts. DFT relaxed 5 of the proposed structures.", "known_errors": ["Against 9 binding energies of H, O and small molecules on Ru, Rh and Ir, derived from measurements, the mean absolute error was 0.33 eV (29% of the mean size) in rev-vdW-DF2, 0.49 (43%) in r²SCAN+rVV10, 0.33 (29%) in optB88-vdW and 0.29 (25%) in RPBE. In rev-vdW-DF2, all of them were too strong. RPBE's error is mostly that of NH₃ and two alkanes, which it binds too weakly or not at all. In rev-vdW-DF2, 7 differences between them of over 0.2 eV (0.61 on average) were 25% off, and 100% had the right sign. So rev-vdW-DF2 missed our pass mark (0.2 eV and 25%, with differences under 50% off and 85% right in sign). Trends between faces are barely tested. No measured case had a halogen, a precursor or a large ligand, or was on Mo or a compound.", "A random 75 early fragments were searched again, about three times as hard and from another seed. In rev-vdW-DF2 that found a state over 0.1 eV lower (3% of a mean formation energy) in 6 of them, by at most 0.8 eV. The larger ones among them had had about 50 to 65 starts on PET-MAD, where later ones have 112."], "adsorption_energy_eV": {"reaction": "CH3CH2NHCH3(g) → CH3CH2NHCH3*", "rev-vdW-DF2": -1.24, "r²SCAN+rVV10": -1.36, "optB88-vdW": -1.31, "RPBE": -0.43, "range": "0.93 eV, 86% of their mean size (0.12 eV without RPBE)", "signs": "agree"}, "formation_energy_eV": {"reaction": "3 CH4(g) + NH3(g) → CH3CH2NHCH3* + 3 H2(g)", "rev-vdW-DF2": 1.2, "r²SCAN+rVV10": 1.37, "optB88-vdW": 1.12, "RPBE": 2.47, "range": "1.35 eV, 88% of their mean size (0.25 eV without RPBE)", "signs": "agree"}, "desorption": {"about": "Whole, by detailed balance with an ideal gas, assuming that every collision sticks with no barrier, on 15 sites a nm². It may react sooner. The adsorbate's atoms vibrate harmonically on a rigid slab, with imaginary modes and those under 50 cm⁻¹ raised to that, which understates the entropy of what is loosely bound.", "°C": [200, 300, 400], "rev-vdW-DF2_zero_point_change_on_adsorbing_eV": 0.08, "free_energy_of_adsorption_at_10_Pa_eV": {"rev-vdW-DF2": [0.11, 0.37, 0.63], "r²SCAN+rVV10": [-0.01, 0.25, 0.5], "optB88-vdW": [0.04, 0.3, 0.56]}, "log10_rate_constant_per_s": {"rev-vdW-DF2": [5.2, 7.2, 8.6], "r²SCAN+rVV10": [3.9, 6.1, 7.7], "optB88-vdW": [4.5, 6.6, 8.1], "range": [1.3, 1.1, 0.9]}, "unbound_at_this_structure_or_too_weakly_bound_for_a_rate_in": ["RPBE"]}, "in_rev-vdW-DF2": {"bonded": "N to 1 Co", "bonds_to_the_slab_Å": {"N8–Co(s)": [2.11]}, "own_bonds_Å": {"C1–C5": 1.52, "C5–N8": 1.49, "N8–C10": 1.48}, "bader_charge_e": 0.1, "bader_charges_e": {"C1": 0.02, "C5": 0.3, "N8": -0.95, "C10": 0.29}, "work_function_eV": {"clean": 5.09, "with_it": 4.19}, "d_band_centre_of_the_bonded_atoms_when_clean_eV": -1.17, "largest_move_of_a_slab_atom_Å": 0.2, "wavenumbers_cm-1": "43 56 80 104 161 198 222 247 316 398 512 772 815 945 989 1010 1032 1103 1147 1201 1288 1334 1362 1392 1403 1426 1436 1441 1455 1459 2937 2942 2949 2987 3008 3011 3027 3037 3303", "poses_and_their_eV_above_it_on_the_structures_mesh": [["N to 1 Co", 0.0], ["N to 1 Si", 0.05]], "structure_Å": "C1 0.00 0.00 4.36; H2 -0.30 1.06 4.38; H3 0.82 -0.14 5.08; H4 -0.86 -0.60 4.70; C5 0.37 -0.43 2.94; H6 0.72 -1.48 2.92; H7 -0.52 -0.37 2.30; N8 1.44 0.39 2.30; H9 1.14 1.38 2.38; C10 2.73 0.27 3.01; H11 3.09 -0.76 2.93; H12 3.47 0.94 2.54; H13 2.64 0.54 4.08; Co(s) 1.54 0.22 0.20"}, "run_times": ["a search for a fragment's poses with the learned potential PET-MAD (103 atoms): 801 s on 16 vCPUs (AMD EPYC).", "relaxations with a learned potential, and not DFT (103 atoms): 26 s on one shared H100.", "rev-vdW-DF2 relaxation of a slab, 6 runs (90 to 103 atoms): 25 to 197 s each on 16 vCPUs (AMD EPYC, Intel Xeon).", "rev-vdW-DF2 single point on a slab, with a search for lower electronic states, 4 runs (90 to 103 atoms): 59 to 470 s each on 16 vCPUs (AMD EPYC, Intel Xeon).", "r²SCAN+rVV10 single point on a slab, with a search for lower electronic states, 2 runs (90 to 103 atoms): 132 to 308 s each on 16 vCPUs (AMD EPYC, Intel Xeon).", "optB88-vdW single point on a slab, with a search for lower electronic states, 2 runs (90 to 103 atoms): 51 to 154 s each on 16 vCPUs (AMD EPYC, Intel Xeon).", "RPBE single point on a slab, with a search for lower electronic states, 2 runs (90 to 103 atoms): 38 to 91 s each on 16 vCPUs (AMD EPYC, Intel Xeon).", "rev-vdW-DF2 force constants of an adsorbate by finite differences in the DFT code, 3 runs (103 atoms): 412 to 780 s each on 16 vCPUs (AMD EPYC, Intel Xeon)."]}